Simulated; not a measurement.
{"material": "amorphous SiO₂/largely crystalline HfO₂ with an oxide layer of 75% Ce and 25% Tc", "family": "dipole layers between amorphous silica and largely crystalline hafnia", "design": {"dopant": "Ce", "codopant": "Tc", "share": 25}, "added_cations_1e14_per_cm2": {"Ce": 5.44, "Tc": 1.81}, "method": "Learned potentials made this structure. NEP89 quenched the two films, and PET-MAD relaxed them, and then, with every mass set to 25 u, melted the middle of the stack at 5000 K, held it at 3200 K for 4.5 ps, cooled it to 1400 K in 9 ps and then to 100 K, and relaxed it. r²SCAN at 500 eV (PAW, Γ point, dipole correction) then relaxed it for up to 12 steps, towards 0.12 eV/Å. Atoms tagged 0 stayed where the potentials put them, and those tagged 2 moved as one body. The undoped stacks' and crystalline oxides' values were calculated beforehand in the DFT code, with the same PAW files. A threshold shift is the vacuum step of a blank, which is the same stack with a layer of HfO₂, less this stack's. In trials with Tc alone, no chain of bonds joined the silica to the hafnia in 8 of 11 cells. The shift of such a cell is that of two separate faces with the oxide between them, and not of a bonded gate stack.", "check_against_measurements": "This method missed its check: for six elements, differences between mean shifts were 0.32 V off, where 0.25 was allowed and predicting no change gives 0.44. That supports a large change's direction, and not its size. The other quantities are unchecked. No measured shift was compared for Ce. No measured shift was compared for Tc.", "limits": "There is no silicon channel, gate metal or fixed charge, and the layer was put at the interface by hand. The potentials have no explicit long-range electrostatics. PET-MAD's energies favour large dipoles more than r²SCAN's do, so it probably exaggerates differences between layers. The slab's free faces can set its gap. The melt's height is fixed by an assumed volume for each oxide, which the added thickness mostly repeats.", "note": "This is one small glass. Its step scatters from glass to glass by 0.6 to 1.2 V, depending on the layer, so only the mean of many is a prediction. A state's shares are as the DFT code divides it among the atoms, and another division would give other shares.", "zero_of_the_shifts": "The blank only adds HfO₂ to HfO₂, which should shift nothing, yet its vacuum step lies 0.26 ± 0.05 V from that of the stack with no layer, for an unknown cause. So the zero of these shifts is unsure by about that much, and those from the blank were mostly more negative than the measured ones.", "threshold_shift_of_all_cells_V": {"mean": -0.52, "standard_error": 0.061, "cells": 114, "mean_from_the_stack_with_no_layer": -0.253}, "r2SCAN": {"vacuum_step_hafnia_less_silica_eV": -1.924, "slab_gap_eV": 1.555, "highest_filled_state_shares": {"Si": 0.03, "O": 0.95, "Hf": 0.0, "Ce": 0.02, "Tc": 0.0}, "lowest_empty_state_shares": {"Si": 0.0, "O": 0.12, "Hf": 0.0, "Ce": 0.79, "Tc": 0.09}, "threshold_shift_V": 0.519, "largest_force_left_eV_per_angstrom": 0.205, "dopants": {"Ce": {"effective_coordination_number": 5.22, "oxygen_bond_angstrom": 2.218, "share_of_its_oxygens_on_Si": 0.31, "share_of_its_oxygens_on_Hf": 0.54}, "Tc": {"effective_coordination_number": 4.12, "oxygen_bond_angstrom": 1.736, "share_of_its_oxygens_on_Si": 0.0, "share_of_its_oxygens_on_Hf": 0.22}}, "Si_O_Si_bridges": 41, "oxygens_on_one_Si": 15, "O_O_bonds": 0}, "structure_from_the_learned_potentials": {"cell_angstrom": [10.5, 10.5, 30.0], "elements": "Si O Si O O Si Si O Si O O O O Si O Si O O O O Si O Si O O Si Si Si O O O O Si O O Si O O O Si O O O Si O Si O O O O O O O Si Si O O O O O O O Si Si Si O Si O O Si O O O Hf O O O Hf Hf O Hf O O O O O O O O O O Hf O O O Hf O O O Hf O O O O O Hf O O O Hf O Hf O Hf Hf O Hf O O O O O Hf Hf O Hf Hf O O O Hf O Hf Hf O O Hf O O O Hf O Hf Hf O O Ce O O Ce O Ce Ce O Tc O O O O O O O O Ce O O O Tc O O Ce", "tags": "000011000110111111111010000111101010110101001101010011001110000000001100122111212212122122211111112122112221221221221211122211112212211221222111111111111111111111111111111", "positions_angstrom": [[4.75, 7.036, 8.622], [2.42, 5.132, 5.877], [0.911, 1.338, 6.142], [9.968, 1.146, 5.372], [8.448, 2.127, 11.772], [7.122, 5.485, 9.282], [4.015, 5.354, 6.254], [6.361, 6.863, 8.832], [9.177, 10.267, 5.806], [10.244, 8.411, 9.769], [4.745, 1.524, 12.26], [8.077, 5.046, 7.975], [0.19, 5.306, 12.898], [4.048, 1.379, 10.786], [4.048, 2.82, 10.101], [2.109, 6.795, 15.439], [2.973, 5.01, 10.114], [2.433, 8.162, 16.347], [4.682, 0.549, 9.53], [2.27, 8.503, 9.449], [1.573, 4.73, 9.363], [4.184, 5.686, 7.863], [2.949, 7.91, 10.808], [8.884, 2.545, 8.087], [4.571, 6.675, 5.466], [6.017, 2.934, 6.229], [1.333, 4.062, 6.47], [8.356, 0.878, 10.756], [1.876, 6.946, 11.561], [7.586, 1.878, 15.544], [3.27, 9.091, 11.855], [9.097, 10.41, 7.446], [2.188, 10.277, 12.222], [2.568, 8.235, 5.485], [2.526, 0.96, 11.164], [8.727, 3.839, 7.114], [1.189, 6.107, 19.126], [7.127, 1.104, 9.7], [7.56, 3.459, 6.025], [7.965, 7.955, 19.958], [10.188, 4.301, 6.477], [5.804, 4.647, 9.832], [1.618, 2.688, 5.636], [0.97, 7.788, 8.838], [0.997, 6.186, 8.916], [9.94, 8.984, 11.272], [4.386, 8.223, 7.562], [0.673, 9.853, 11.892], [6.209, 0.022, 7.481], [9.751, 0.893, 9.884], [0.701, 8.116, 7.303], [10.209, 9.089, 5.285], [0.458, 4.001, 10.29], [0.723, 6.816, 12.719], [6.171, 10.5, 5.851], [0.667, 1.459, 7.741], [8.152, 5.42, 10.536], [4.491, 0.0, 15.978], [4.282, 7.25, 10.171], [5.818, 1.536, 5.39], [7.659, 10.104, 5.275], [1.819, 3.884, 7.992], [4.148, 8.184, 5.94], [5.887, 1.155, 8.591], [1.2, 8.951, 5.999], [4.926, 4.071, 5.837], [9.696, 1.158, 8.331], [5.078, 9.391, 5.35], [9.914, 7.701, 12.289], [4.379, 4.324, 10.547], [1.77, 10.483, 6.011], [5.759, 2.565, 7.8], [1.361, 7.806, 21.059], [4.228, 2.511, 24.3], [0.228, 9.515, 22.712], [6.53, 4.293, 21.045], [5.957, 7.153, 16.262], [2.541, 0.774, 19.172], [6.894, 7.761, 23.198], [2.429, 0.159, 13.774], [4.231, 6.01, 24.299], [3.085, 0.762, 24.722], [6.66, 0.386, 17.715], [5.527, 7.76, 24.67], [8.606, 6.572, 19.278], [0.23, 6.013, 22.712], [5.478, 9.514, 22.714], [1.429, 7.386, 14.076], [0.275, 4.261, 24.667], [8.004, 2.511, 22.909], [8.007, 6.012, 22.907], [4.112, 3.002, 13.451], [3.534, 6.044, 15.238], [1.301, 9.512, 19.105], [4.1, 2.106, 18.775], [5.169, 5.913, 20.555], [9.399, 0.405, 17.522], [3.046, 4.059, 17.303], [8.334, 4.262, 24.72], [10.334, 6.14, 20.653], [5.476, 2.513, 22.713], [3.086, 7.762, 24.721], [9.991, 8.176, 17.226], [9.121, 2.524, 18.999], [0.225, 2.51, 22.709], [9.48, 2.51, 24.297], [3.084, 4.262, 24.725], [2.314, 3.115, 14.282], [5.526, 4.26, 24.669], [9.483, 9.51, 24.3], [4.059, 7.75, 20.815], [9.479, 6.01, 24.297], [0.278, 0.762, 24.669], [7.994, 0.882, 19.288], [1.643, 4.262, 23.196], [2.756, 9.512, 22.91], [2.504, 10.114, 15.68], [5.479, 6.011, 22.712], [6.503, 8.584, 19.056], [9.394, 0.856, 20.834], [1.419, 2.643, 19.072], [8.337, 0.763, 24.724], [4.23, 9.512, 24.299], [6.893, 0.762, 23.199], [3.699, 6.169, 18.855], [10.453, 9.6, 20.658], [5.196, 9.434, 20.548], [6.656, 3.976, 16.986], [2.754, 2.512, 22.911], [2.757, 6.01, 22.91], [2.468, 4.456, 19.278], [5.526, 0.763, 24.671], [1.643, 0.761, 23.195], [2.544, 7.82, 19.384], [7.834, 4.327, 14.143], [8.005, 9.512, 22.916], [1.645, 7.762, 23.196], [1.388, 0.82, 20.972], [8.336, 7.759, 24.724], [0.277, 7.763, 24.668], [6.892, 4.262, 23.196], [1.353, 4.312, 21.067], [5.188, 2.4, 20.571], [0.001, 2.612, 20.568], [3.893, 9.415, 18.811], [9.368, 4.381, 20.664], [9.371, 4.121, 11.684], [2.122, 0.958, 17.047], [6.619, 0.612, 20.907], [5.444, 2.048, 16.964], [0.281, 9.959, 15.298], [7.823, 4.394, 18.97], [4.936, 5.402, 16.728], [6.74, 7.645, 21.108], [9.526, 9.573, 16.427], [1.108, 5.644, 16.013], [9.298, 7.867, 21.131], [4.48, 4.434, 12.171], [9.336, 3.966, 16.635], [8.714, 9.38, 19.467], [6.584, 2.475, 19.134], [5.002, 3.203, 15.163], [9.976, 2.71, 14.437], [5.74, 9.022, 17.031], [4.025, 4.178, 20.556], [8.544, 9.856, 11.383], [7.973, 9.298, 15.748], [8.558, 3.254, 15.244], [4.048, 0.639, 20.744], [6.133, 5.71, 18.848], [1.366, 3.531, 16.028]]}, "structure_after_r2SCAN": {"cell_angstrom": [10.5, 10.5, 30.0], "elements": "Si O Si O O Si Si O Si O O O O Si O Si O O O O Si O Si O O Si Si Si O O O O Si O O Si O O O Si O O O Si O Si O O O O O O O Si Si O O O O O O O Si Si Si O Si O O Si O O O Hf O O O Hf Hf O Hf O O O O O O O O O O Hf O O O Hf O O O Hf O O O O O Hf O O O Hf O Hf O Hf Hf O Hf O O O O O Hf Hf O Hf Hf O O O Hf O Hf Hf O O Hf O O O Hf O Hf Hf O O Ce O O Ce O Ce Ce O Tc O O O O O O O O Ce O O O Tc O O Ce", "tags": "000011000110111111111010000111101010110101001101010011001110000000001100122111212212122122211111112122112221221221221211122211112212211221222111111111111111111111111111111", "positions_angstrom": [[4.75, 7.036, 8.622], [2.42, 5.132, 5.877], [0.911, 1.338, 6.142], [9.968, 1.146, 5.372], [8.407, 2.15, 11.747], [7.136, 5.494, 9.284], [4.015, 5.354, 6.254], [6.361, 6.863, 8.832], [9.177, 10.267, 5.806], [10.244, 8.417, 9.768], [4.75, 1.319, 12.033], [8.077, 5.046, 7.975], [0.19, 5.378, 12.897], [4.025, 1.313, 10.586], [4.124, 2.766, 9.927], [2.063, 6.78, 15.326], [3.003, 4.962, 10.125], [2.403, 8.053, 16.344], [4.624, 0.451, 9.372], [2.258, 8.546, 9.429], [1.599, 4.726, 9.362], [4.184, 5.686, 7.863], [2.943, 7.951, 10.775], [8.884, 2.545, 8.087], [4.571, 6.675, 5.466], [6.017, 2.934, 6.229], [1.333, 4.062, 6.47], [8.317, 0.885, 10.753], [1.881, 6.985, 11.533], [7.418, 1.74, 15.024], [3.232, 9.168, 11.8], [9.097, 10.41, 7.446], [2.168, 10.385, 12.079], [2.568, 8.235, 5.485], [2.46, 1.053, 10.988], [8.727, 3.839, 7.114], [1.249, 5.952, 18.635], [7.068, 1.108, 9.734], [7.56, 3.459, 6.025], [8.024, 7.791, 19.445], [10.188, 4.301, 6.477], [5.832, 4.665, 9.899], [1.618, 2.688, 5.636], [0.97, 7.788, 8.838], [1.036, 6.192, 8.942], [9.923, 9.026, 11.246], [4.386, 8.223, 7.562], [0.651, 9.928, 11.86], [6.209, 0.022, 7.481], [9.715, 0.903, 9.889], [0.701, 8.116, 7.303], [10.209, 9.089, 5.285], [0.492, 4.004, 10.3], [0.719, 6.876, 12.675], [6.171, 10.5, 5.851], [0.667, 1.459, 7.741], [8.195, 5.447, 10.516], [4.603, -0.316, 15.541], [4.268, 7.268, 10.167], [5.818, 1.536, 5.39], [7.659, 10.104, 5.275], [1.819, 3.884, 7.992], [4.148, 8.184, 5.94], [5.887, 1.155, 8.591], [1.2, 8.951, 5.999], [4.926, 4.071, 5.837], [9.696, 1.158, 8.331], [5.078, 9.391, 5.35], [9.915, 7.769, 12.284], [4.396, 4.234, 10.52], [1.77, 10.483, 6.011], [5.759, 2.565, 7.8], [1.422, 7.674, 20.524], [4.285, 2.37, 23.793], [0.284, 9.374, 22.205], [6.6, 4.133, 20.529], [6.068, 6.825, 15.765], [2.628, 0.63, 18.787], [6.951, 7.62, 22.69], [2.544, 0.434, 13.577], [4.287, 5.869, 23.792], [3.142, 0.621, 24.215], [6.728, 0.125, 17.264], [5.584, 7.619, 24.163], [8.667, 6.416, 18.766], [0.287, 5.872, 22.205], [5.535, 9.373, 22.206], [1.444, 7.525, 14.009], [0.332, 4.12, 24.16], [8.061, 2.37, 22.402], [8.063, 5.871, 22.4], [3.803, 2.627, 13.231], [3.493, 6.1, 15.0], [1.341, 9.417, 18.628], [4.152, 2.043, 18.32], [5.244, 5.785, 20.029], [9.418, 0.288, 16.998], [2.945, 3.971, 16.837], [8.391, 4.121, 24.213], [10.396, 5.996, 20.154], [5.532, 2.372, 22.206], [3.143, 7.621, 24.214], [9.92, 8.074, 16.69], [9.214, 2.361, 18.499], [0.282, 2.369, 22.202], [9.536, 2.369, 23.789], [3.14, 4.121, 24.218], [2.001, 3.156, 13.964], [5.582, 4.119, 24.162], [9.539, 9.37, 23.793], [4.131, 7.613, 20.268], [9.536, 5.869, 23.79], [0.335, 0.622, 24.162], [8.072, 0.735, 18.81], [1.7, 4.121, 22.689], [2.813, 9.371, 22.403], [2.596, 9.95, 15.374], [5.535, 5.87, 22.205], [6.558, 8.332, 18.518], [9.456, 0.704, 20.342], [1.48, 2.497, 18.606], [8.393, 0.622, 24.217], [4.287, 9.371, 23.792], [6.95, 0.621, 22.691], [3.767, 6.02, 18.348], [10.502, 9.438, 20.166], [5.251, 9.3, 20.033], [6.755, 3.744, 16.356], [2.81, 2.371, 22.404], [2.814, 5.87, 22.403], [2.527, 4.319, 18.824], [5.583, 0.622, 24.164], [1.699, 0.62, 22.688], [2.598, 7.71, 18.804], [7.593, 4.34, 13.818], [8.062, 9.371, 22.409], [1.701, 7.62, 22.688], [1.446, 0.678, 20.512], [8.392, 7.618, 24.216], [0.334, 7.622, 24.161], [6.949, 4.12, 22.688], [1.397, 4.178, 20.576], [5.295, 2.307, 20.08], [0.057, 2.47, 20.079], [3.955, 9.354, 18.367], [9.429, 4.236, 20.142], [9.393, 4.113, 11.669], [2.301, 0.783, 16.663], [6.692, 0.475, 20.398], [5.442, 1.713, 16.546], [0.406, 9.897, 14.851], [7.933, 4.236, 18.416], [4.895, 5.132, 16.264], [6.801, 7.503, 20.598], [9.567, 9.49, 15.872], [1.018, 5.654, 15.803], [9.344, 7.716, 20.632], [4.38, 4.147, 12.155], [9.234, 3.991, 16.311], [8.747, 9.232, 18.966], [6.654, 2.304, 18.581], [4.722, 2.916, 14.905], [9.735, 2.791, 14.189], [6.022, 8.718, 16.434], [4.095, 4.064, 20.089], [8.519, 9.87, 11.377], [8.049, 9.268, 15.081], [8.234, 3.265, 14.968], [4.135, 0.541, 20.294], [6.16, 5.45, 18.292], [1.097, 3.541, 15.706]]}, "run_times": ["melt and quench of 2 cells with the learned potential PET-MAD, 64 runs (171 atoms): 2,659 to 7,281 s each on 4 vCPUs (AMD EPYC, Intel Xeon).", "r²SCAN relaxation, 127 runs (171 atoms): 703 to 15,956 s each on 16 vCPUs (AMD EPYC, Intel Xeon).", "HSE06 single point, 4 runs (171 atoms): 905 to 3,491 s each on 16 vCPUs (AMD EPYC, Intel Xeon).", "r²SCAN relaxation, with no result as it passed its time limit: 21,604 s on 16 vCPUs (AMD EPYC)."]}